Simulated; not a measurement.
{"formula": "BaCa2ZnS4", "space_group": "Cmcm", "property": "relaxed structure and formation energy", "method": {"name": "r²SCAN", "program": "dft", "known_error": "On compounds other than oxides and halides in our tests, it missed measured formation enthalpies by 0.06 eV per atom and volumes by 1.6% on average. Its competing phases and elements may have used any of our builds. Put on one zero, their energies agreed within 0.13 meV per atom in nine of ten, but about one magnetic run in fifty ended in another state."}, "notes": ["A learned potential took the relaxation's first steps, and DFT finished it. No distortion of lower symmetry was looked for, except any that an order of spins or orbitals brings, so the crystal may be unstable against one.", "The hull is built from a list of measured and predicted phases of these elements, in the same method. Most of those were relaxed by a learned potential and then loosely by DFT, which in a few left the potential's cell as it was.", "A label such as S1 counts that element's sites, in the structure's order.", "The formation energy is relative to bcc Ba, fcc Ca, hcp Zn and orthorhombic S₈.", "Our list of phases has no other structure of this formula, so none was compared.", "The gap in r²SCAN is typically 20 to 30% too narrow, by our tests."], "structure": {"cell": {"a": 4.047, "b": 13.739, "c": 13.954}, "sites": [["Ba", "4c", 0, 0.1118, 0.25], ["Ca", "8f", 0, 0.3702, 0.0508], ["Zn", "4c", 0, 0.8383, 0.25], ["S", "4a", 0, 0, 0], ["S", "4c", 0, 0.4323, 0.25], ["S", "8f", 0, 0.2634, 0.6191]], "relaxed_in": "r²SCAN", "before_relaxation": {"source": "a calculated one from the Alexandria database", "space_group": "Cmcm", "cell": {"a": 4.07, "b": 13.823, "c": 14.024}, "sites": [["Ba", "4c", 0, 0.1133, 0.25], ["Ca", "8f", 0, 0.3709, 0.0508], ["Zn", "4c", 0, 0.8395, 0.25], ["S", "4a", 0, 0, 0], ["S", "4c", 0, 0.4341, 0.25], ["S", "8f", 0, 0.2629, 0.6188]]}}, "values": {"formation_energy_eV_per_atom": -2.06, "energy_above_hull_meV_per_atom": 27, "cohesive_energy_eV_per_atom": 4.5, "band_gap_eV": 2.48, "gap_is_direct": false, "least_direct_gap_eV": 2.77, "density_g_per_cm3": 3.52, "volume_Å3_per_atom": 24.25, "magnetic_order": "none", "dimensions_of_bonding": 3, "is_polar": false, "nearest_neighbours_Å": {"Zn–S": 2.3, "Ca–S": 2.79, "Ba–S": 3.19}, "neighbours": {"Ba": "8 S (2 at 3.19, 4 at 3.22 and 2 at 3.81 Å) and 3 Zn (2 at 3.71 and 1 at 3.76 Å) [1 more S at 4.40 Å]", "Ca": "6 S (3 at 2.79, 2 at 2.89 and 1 at 2.91 Å) [CaS₆ octahedron, angles 83 to 97°]", "Zn": "4 S (2 at 2.30 and 2 at 2.40 Å) [ZnS₄ tetrahedron, angles 105 to 115°]", "S1": "4 Ca at 2.79 Å and 2 Ba at 3.81 Å", "S2": "2 Zn at 2.40 Å (115° apart), 2 Ca at 2.91 Å and 2 Ba at 3.19 Å", "S3": "1 Zn at 2.30 Å, 3 Ca (1 at 2.79 and 2 at 2.89 Å) and 2 Ba at 3.22 Å"}, "shortest_distances_of_other_pairs_Å": {"Ca–Zn": 3.47, "Ca–Ca": 3.84}, "lowest_mixture_of_other_formulas": [{"formula": "CaS", "space_group": "Fm-3m", "share_of_atoms": 0.5, "formation_energy_eV_per_atom": -2.461, "structure_is_from": "the Materials Project"}, {"formula": "Ba2ZnS3", "space_group": "Pnma", "share_of_atoms": 0.375, "formation_energy_eV_per_atom": -1.959, "structure_is_from": "the Materials Project"}, {"formula": "ZnS", "space_group": "F-43m", "share_of_atoms": 0.125, "formation_energy_eV_per_atom": -0.982, "structure_is_from": "the Materials Project"}], "energy_above_that_mixture_meV_per_atom": 27}, "notes_on_the_results": {"notes": ["Through its 8 S, Ba shares faces with 2 Ba, edges with 10 Ca and 3 Zn, and corners with 2 Ba, 4 Ca and 2 Zn. Through its 6 S, Ca shares edges with 5 Ba, 5 Ca and 2 Zn, and corners with 2 Ba, 3 Ca (Ca–S–Ca 146 to 180°) and 1 Zn. Through its 4 S, Zn shares edges with 3 Ba and 4 Ca, and corners with 2 Ba, 2 Ca and 2 Zn (Zn–S–Zn 115°).", "No moments survive from a start with parallel spins.", "The band gap is indirect, from Γ to the zone-boundary point k = (0, 1, 0). The least direct gap lies at a point near k = (0, 0.78, 0). Here k is in the reciprocal axes of the conventional cell."]}, "run_times": {"relaxation_and_ground_state": ["The learned potential PET-MAD, first guess at the structure, which DFT may not use (16 atoms): 14 s on 4 vCPUs (AMD EPYC).", "r²SCAN single point, 2 runs (16 atoms): 21 s (96 k-points) and 26 s (24 k-points, spin-polarised) on 4 vCPUs (AMD EPYC).", "r²SCAN relaxation (16 atoms, 24 k-points, 5 steps): 22 s on 4 vCPUs (AMD EPYC).", "r²SCAN single point with band energies (16 atoms, 24 k-points, bands at 60 k-points): 13 s on 16 vCPUs (AMD EPYC).", "r²SCAN single point with band energies (16 atoms, 24 k-points, bands at 20 k-points): 17 s on 4 vCPUs (AMD EPYC).", "Together these used 10 vCPU-minutes."]}}